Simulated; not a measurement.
{"formula": "PbB2Cl8", "space_group": "C2/c", "property": "Bader charges", "method": {"name": "r²SCAN+rVV10, with Bader's analysis of the density", "program": "our DFT code", "known_error": "In our tests on over 100 crystals, our DFT code's and VASP's mean charges of an element differed by 0.01 e in the median, and by about 0.3 e at most, in perchlorates, where our DFT code's match a calculation with all the electrons."}, "notes": ["A Bader charge is not an oxidation state: in a salt it's usually smaller, and in an alloy it also counts how the atoms share the space.", "Our own script averages the atoms' charges, and gives any maximum of the density on a bond between two like atoms of a non-metal or metalloid to those atoms.", "The values leave out spin–orbit coupling.", "The remaining notes are on the crystal's structure and ground state.", "Without spin–orbit coupling, the gap in r²SCAN+rVV10 of a halide of Tl or Pb is typically about 10% too narrow.", "With spin–orbit coupling a gap in r²SCAN+rVV10 is usually too narrow, so it needn't be nearer the real one than the gap without."], "values": {"mean_charges_e": {"Pb": 1.37, "B": 2.04, "Cl": -0.68}, "mean_basin_volumes_Å3": {"Pb": 23.3, "B": 2.5, "Cl": 29.8}}, "structure": {"cell": {"a": 15.483, "b": 8.938, "c": 9.802, "beta": 128.1}, "sites": [["Pb", "4e", 0, 0.0385, 0.25], ["B", "8f", 0.1019, 0.2626, 0.0634], ["Cl", "8f", 0.0475, 0.1933, 0.5794], ["Cl", "8f", 0.1113, 0.4417, -0.0074], ["Cl", "8f", 0.1486, 0.2697, 0.2913], ["Cl", "8f", 0.1864, 0.1181, 0.056]], "relaxed_in": "r²SCAN+rVV10", "starting_structure": "a calculated one from the Alexandria database"}, "ground_state": {"method": "r²SCAN+rVV10", "program": "our DFT code", "energy_above_hull_meV_per_atom": 38, "magnetic_order": "none"}, "run_times": {"this_property": ["Our DFT code, r²SCAN+rVV10 single point with Bader charges (22 atoms, 72 k-points): 21 s on 16 vCPUs (Intel Xeon)."]}}